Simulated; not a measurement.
{"formula": "Ca3Sn13", "space_group": "Amm2", "property": "electric field gradients and quadrupole couplings", "method": {"name": "r²SCAN", "program": "dft", "known_error": "In our tests on 74 crystals, 83 quadrupole couplings of various elements lay typically 10% from the measured ones, and within 25% four times in five, though small ones can be far off."}, "notes": ["The gradients are for atoms at rest. Vzz is the tensor's principal value of largest size. A coupling is the size of eQVzz/h, for the isotope's tabulated quadrupole moment Q (Stone, IAEA, INDC(NDS)-0833, 2021). A site's number counts its element's sites in the structure's order.", "Spin–orbit coupling is left out, which can move the gradients at and beside Sn. In our tests it moved some heavy elements' by next to nothing, and Bi's in Bi₂Se₃ by over half.", "The remaining notes are on the crystal's structure and ground state.", "r²SCAN puts grey tin, the reference for Sn, about 0.1 eV per atom too far below white tin, the metal (against the real difference in Mehl et al., arXiv:2010.07168). So a metal's formation energy can be about 0.1 eV too high for each Sn atom, as our fit to measured intermetallics also finds, with a wide scatter. That changes its energy above the hull only where elemental Sn is a competing phase."], "caution": "Some of these results are doubtful; see the notes after them.", "values": {"sites": {"Ca1": {"Vzz_1e21_V_per_m2": 0.75, "asymmetry": 0.19, "Vzz_axis": "along a", "isotope": "43Ca", "quadrupole_coupling_size_MHz": 0.737, "highest_NQR_line_MHz": 0.157}, "Ca2": {"Vzz_1e21_V_per_m2": 1.17, "asymmetry": 0.24, "Vzz_axis": "along a", "isotope": "43Ca", "quadrupole_coupling_size_MHz": 1.15, "highest_NQR_line_MHz": 0.246}, "Sn1": {"Vzz_1e21_V_per_m2": 5.97, "asymmetry": 0.89}, "Sn2": {"Vzz_1e21_V_per_m2": -6.94, "asymmetry": 0.15}, "Sn3": {"Vzz_1e21_V_per_m2": -5.32, "asymmetry": 0.18}, "Sn4": {"Vzz_1e21_V_per_m2": 10.3, "asymmetry": 0.75}, "Sn5": {"Vzz_1e21_V_per_m2": -5.43, "asymmetry": 0.39}, "Sn6": {"Vzz_1e21_V_per_m2": 5.93, "asymmetry": 0.32}, "Sn7": {"Vzz_1e21_V_per_m2": -10.1, "asymmetry": 0.68}}}, "structure": {"cell": {"a": 11.269, "b": 6.716, "c": 11.631}, "sites": [["Ca", "2a", 0, 0, 0], ["Ca", "4c", 0.2371, 0, 0.3384], ["Sn", "2a", 0, 0, 0.5194], ["Sn", "2b", 0.5, 0, 0.1184], ["Sn", "2b", 0.5, 0, 0.5458], ["Sn", "4c", 0.2492, 0, 0.8303], ["Sn", "4d", 0, 0.2302, 0.7441], ["Sn", "4e", 0.5, 0.2243, 0.8322], ["Sn", "8f", 0.2507, 0.2396, 0.5928]], "relaxed_in": "r²SCAN", "starting_structure": "a calculated one from the Alexandria database"}, "ground_state": {"method": "r²SCAN", "program": "dft", "energy_above_hull_meV_per_atom": 126, "magnetic_order": "none"}, "notes_on_the_results": {"notes": ["At Sn1, Sn2, Sn3, Sn4, Sn5, Sn6 and Sn7, a coarser mesh of k-points may change the gradient by up to a quarter, or by 0.04 × 10²¹ V/m² where it is small.", "Where the asymmetry is near 1, Vzz's sign and axis say little.", "The remaining notes are on the crystal's structure and ground state.", "The crystal's relaxation moved far from the starting structure."]}, "run_times": {"this_property": ["r²SCAN single point with electric field gradients, 2 runs (16 atoms): 24 s (216 k-points) and 35 s (500 k-points) on 16 vCPUs (Intel Xeon)."]}}